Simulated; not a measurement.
{"formula": "RbBiZnF6", "space_group": "P-31c", "property": "refractive index and optical absorption", "method": {"name": "r²SCAN with spin–orbit coupling, by independent particles, with the shift that would give HSE06's gap without the coupling, and without excitons, local fields or phonons", "program": "dft", "known_error": "In our tests it missed 15 measured gaps of compounds of Tl, Pb or Bi by 0.4 eV on average, mostly too low, and eight refractive indices were 4% too high."}, "notes": ["Each transition is smeared by 0.1 eV, which limits how well an onset is placed.", "The remaining notes are on the crystal's structure and ground state.", "Without spin–orbit coupling, the gap in r²SCAN of a compound of Pb, Bi or Po can be far wider than the real one, as it is in PbTe and Bi₂Te₃.", "With spin–orbit coupling a gap in r²SCAN is usually too narrow, so it needn't be nearer the real one than the gap without."], "structure": {"cell": {"a": 5.834, "c": 11.673}, "sites": [["Rb", "2b", 0, 0, 0], ["Bi", "2c", "1/3", "2/3", 0.25], ["Zn", "2d", "2/3", "1/3", 0.25], ["F", "12i", 0.029, 0.3936, 0.6519]], "relaxed_in": "r²SCAN", "starting_structure": "a calculated one from the Alexandria database"}, "values": {"refractive_index_at_long_wavelengths": 1.54, "electronic_permittivity": 2.37, "refractive_index_at_589_nm": 1.56, "refractive_index_at_589_nm_by_polarisation": {"across c": 1.58, "along c": 1.53}, "birefringence_at_long_wavelengths": 0.046, "birefringence_at_589_nm": 0.049, "abbe_number": 35, "onset_of_direct_absorption_at_1_per_μm_eV": 5.52, "onset_above_band_gap_eV": 0.18, "onset_of_direct_absorption_at_10_per_μm_eV": 5.52, "direct_absorption_at_589_nm_per_μm": 0, "efficiency_of_an_ideal_solar_cell_0.5_μm_thick_by_direct_absorption_percent": 0.0}, "ground_state": {"method": "r²SCAN", "program": "dft", "energy_above_hull_meV_per_atom": 82, "magnetic_order": "none"}, "notes_on_the_results": {"notes": ["Every transition is moved up by 0.97 eV, which without the coupling would make the least direct gap 6.20 eV, as in HSE06. The coupling narrows r²SCAN's least direct gap by 0.68 eV, to 4.55 eV, which the shift makes 5.52 eV. It narrows r²SCAN's band gap by 0.59 eV, and the same change turns the 5.92 eV in HSE06 into 5.34 eV.", "All polarisations reach 1 per μm together, at 5.52 eV.", "Up to 13 eV, the mean ε₂, smoothed by 0.1 eV, has 6 peaks, of which the lowest in energy and the most prominent are 3.2 at 5.7 eV, 1.0 at 6.4 eV, 3.0 at 7.4 eV and 2.0 at 9.3 eV.", "Without the coupling, by the same functional and shift, absorption would reach 1 per μm at 6.20 eV, which is 0.28 eV above its band gap of 5.92 eV; the spread between polarisations would be 0.23 eV; the index at 589 nm would be 1.54; the Abbe number would be 43.7; a film's efficiency would be 0.0%."]}, "run_times": {"this_property": ["HSE06 single point with band energies (18 atoms, 32 k-points, bands at 1 k-point): 31 s on 16 vCPUs (Intel Xeon).", "r²SCAN+SOC single point with band energies (18 atoms, 32 k-points, with a search for the band edges over many further k-points): 19 s on 16 vCPUs (Intel Xeon).", "r²SCAN+SOC single point with independent-particle optics (18 atoms, 48 k-points, 3,072-point k-mesh for the optics, 292 bands): 26 min on 16 vCPUs (Intel Xeon).", "r²SCAN single point with independent-particle optics (18 atoms, 48 k-points, 3,072-point k-mesh for the optics, 146 bands): 2.0 min on 16 vCPUs (Intel Xeon).", "r²SCAN single point with independent-particle optics (18 atoms, 75 k-points, 146 bands, k·p interpolation between the k-points): 97 s on 4 vCPUs (Intel Xeon).", "Together these used 7.7 vCPU-hours."]}}